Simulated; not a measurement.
{"formula": "Sc2TiNi9", "space_group": "P4/mmm", "property": "Bader charges", "method": {"name": "r²SCAN, with Bader's analysis of the density", "program": "our DFT code", "known_error": "In our tests on over 100 crystals, our DFT code's and VASP's mean charges of an element differed by 0.01 e in the median, and by about 0.3 e at most, in perchlorates, where our DFT code's match a calculation with all the electrons."}, "notes": ["Sites are numbered by element in the order of the structure's list, and are given only where an element's atoms differ by 0.05 e or more.", "A Bader charge is not an oxidation state: in a salt it's usually smaller, and in an alloy it also counts how the atoms share the space.", "Our own script averages the atoms' charges, and gives any maximum of the density on a bond between two like atoms of a non-metal or metalloid to those atoms.", "Electrons between the atoms, as in an electride, count as an atom's unless the density has a maximum there."], "caution": "The crystal's structure or ground state is in some doubt; see the notes after the results.", "structure": {"cell": {"a": 3.64, "c": 10.89}, "sites": [["Sc", "2g", 0, 0, 0.3312], ["Ti", "1a", 0, 0, 0], ["Ni", "1c", 0.5, 0.5, 0], ["Ni", "2e", 0, 0.5, 0.5], ["Ni", "2h", 0.5, 0.5, 0.329], ["Ni", "4i", 0, 0.5, 0.1581]], "relaxed_in": "r²SCAN", "starting_structure": "a calculated one from the Alexandria database"}, "values": {"mean_charges_e": {"Sc": 1.5, "Ti": 1.45, "Ni": -0.49}, "charges_of_unlike_sites_e": {"Ni1": -0.44, "Ni2": -0.5, "Ni3": -0.52, "Ni4": -0.49}, "mean_basin_volumes_Å3": {"Sc": 9.2, "Ti": 8.9, "Ni": 13.0}}, "ground_state": {"method": "r²SCAN", "program": "our DFT code", "energy_above_hull_meV_per_atom": 24, "magnetic_order": "ferromagnetic", "kind_of_order_is_decided_in_this_method": false}, "notes_on_the_results": {"notes": ["The remaining notes are on the crystal's structure and ground state.", "The magnetic order is undecided, since the lowest states are too close to rank with confidence. DFT often gives a metal weak moments that the real one lacks, so this one's may not be real."]}, "run_times": {"this_property": ["Our DFT code, r²SCAN single point with Bader charges (12 atoms, 784 k-points, spin-polarised): 43 s on 16 vCPUs (AMD EPYC)."]}}